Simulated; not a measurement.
{"formula": "TbNiGe", "space_group": "Pnma", "property": "relaxed structure and formation energy", "method": {"name": "r²SCAN", "program": "our DFT code", "known_error": "On compounds of trivalent lanthanides with 4f in the core in our tests, it missed measured volumes by 1.5% and five formation enthalpies by 0.1 eV per atom on average. Its competing phases and elements may have used one too. Put on one zero, their energies agreed within 0.13 meV per atom in nine of ten, but about one magnetic run in fifty ended in another state."}, "notes": ["A learned potential took the relaxation's first steps, and DFT finished it. No distortion of lower symmetry was looked for, except any that an order of spins or orbitals brings, so the crystal may be unstable against one.", "The hull is built from a list of measured and predicted phases of these elements, in the same method. Most of those were relaxed by a learned potential and then loosely by DFT, which in a few left the potential's cell as it was.", "The states at the Fermi level are averaged over about 0.1 eV.", "The formation energy is relative to hcp Tb (taken without spin, though weak 5d moments would lower it by about 20 meV per atom), ferromagnetic fcc Ni and diamond Ge.", "Tb is calculated as trivalent, with its 4f electrons held in the core, so their moment and levels are left out. Its PAW file is pslibrary's, regenerated with an added f projector that was set by agreement with VASP.", "Holding 4f in the core leaves false steps in formation energy from one lanthanide to the next. The energy above the hull mostly cancels these steps. A frozen 4f shell overstates the lanthanides' contraction. In our r²SCAN tests against measured cells, insulators' volumes were typically 2% too large with Pr or Nd and 1 to 2% too small with Dy to Tm, against 0.5% too large with Y, La or Lu."], "structure": {"cell": {"a": 6.956, "b": 4.219, "c": 7.232}, "sites": [["Tb", "4c", 0.0089, 0.25, 0.207], ["Ni", "4c", 0.3088, 0.25, 0.9188], ["Ge", "4c", 0.197, 0.25, 0.589]], "relaxed_in": "r²SCAN", "before_relaxation": {"source": "a calculated one from the Materials Project", "space_group": "Pnma", "cell": {"a": 6.944, "b": 4.218, "c": 7.239}, "sites": [["Tb", "4c", 0.0085, 0.25, 0.2076], ["Ni", "4c", 0.3088, 0.25, 0.9188], ["Ge", "4c", 0.1975, 0.25, 0.5885]]}}, "values": {"formation_energy_eV_per_atom": -0.838, "energy_above_hull_meV_per_atom": 0, "band_gap_eV": 0.0, "states_at_fermi_level_per_eV_per_atom": 0.59, "unenhanced_sommerfeld_coefficient_mJ_per_K2_per_mol_of_atoms": 1.38, "density_g_per_cm3": 9.08, "volume_Å3_per_atom": 17.69, "magnetic_order_without_4f_moments": "none", "dimensions_of_bonding": 3, "is_polar": false, "nearest_neighbours_Å": {"Ni–Ge": 2.44, "Tb–Ni": 2.9}, "neighbours": {"Tb": "6 Ni at 2.90 to 3.19 Å, 6 Ge (2 at 2.95, 1 at 3.05 and 3 at 3.06 Å) and 4 Tb (2 at 3.53 and 2 at 3.66 Å)", "Ni": "4 Ge (2 at 2.44, 1 at 2.51 and 1 at 2.70 Å) and 6 Tb at 2.90 to 3.19 Å", "Ge": "4 Ni (2 at 2.44, 1 at 2.51 and 1 at 2.70 Å) and 6 Tb (2 at 2.95, 1 at 3.05 and 3 at 3.06 Å)"}, "shortest_distances_of_other_pairs_Å": {"Ni–Ni": 3.59, "Ge–Ge": 3.69}, "lowest_mixture_of_other_formulas": [{"formula": "Tb3Ni2Ge3", "space_group": "Cmcm", "share_of_atoms": 0.8, "formation_energy_eV_per_atom": -0.881, "structure_is_by_analogy": true}, {"formula": "TbNi4Ge", "space_group": "Cmmm", "share_of_atoms": 0.2, "formation_energy_eV_per_atom": -0.495, "structure_is_by_analogy": true}], "energy_above_that_mixture_meV_per_atom": -34}, "notes_on_the_results": {"notes": ["Learned potentials relaxed some other structures of this formula and put them higher, and DFT didn't calculate them, so one may still be lower. The nearest are in space groups Imm2 and P6_3/mmc, and are estimated to lie about 10 and 25 meV per atom higher.", "The relaxed crystal is itself among the listed phases, one from the Materials Project, and the Materials Project or the COD lists a sample in its space group.", "No lower state came from starting with parallel or opposed spins."]}, "run_times": {"relaxation_and_ground_state": ["The learned potential PET-OMat, first guess at the structure, which DFT may not use (12 atoms): 6 s on 4 vCPUs (AMD EPYC).", "Our DFT code, r²SCAN single point, 11 runs: from 10 s (12 atoms, 48 k-points, spin-polarised) to 84 s (24 atoms, 80 k-points, spin-polarised, light settings) on 4 vCPUs, summing to 5.5 min.", "Our DFT code, r²SCAN relaxation (12 atoms, 180 k-points, 5 steps): 30 s on 4 vCPUs (Intel Xeon 6975P-C).", "Our DFT code, r²SCAN single point with band energies (12 atoms, 224 k-points, bands at 206 k-points): 26 s on 4 vCPUs (AMD EPYC 9R45).", "Together these used 26 vCPU-minutes."]}}